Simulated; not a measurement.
{"formula": "RbBr", "space_group": "Fm-3m", "property": "the optical frequencies, with the atoms that move in each", "method": {"name": "lattice dynamics at Γ, starting from the crystal as relaxed in HSE06", "program": "our DFT code", "run_in": "HSE06", "as_run": ["Our DFT code calculated the vibrations at Γ by perturbation theory in HSE06, for the relaxed crystal."], "in_general": "The harmonic frequencies at the zone centre of the primitive cell are calculated in the ground state's own method and magnetic order, for a metal or an insulator. They leave out the longitudinal shift, anharmonicity and the rest of the zone, so they can't show that a crystal is stable. Against 15 or more crystals' measurements, r²SCAN's and HSE06's highest frequency was typically 2 or 3% off, more if soft. Our DFT code gives the force constants, or VASP the forces on displaced atoms, from which our own scripts take them. The scripts impose the crystal's symmetry and the acoustic sum rule, and find the modes."}, "notes": ["Our DFT code calculated the vibrations at Γ by perturbation theory in HSE06, for the relaxed crystal."], "structure": {"cell": {"a": 6.974}, "sites": [["Rb", "4a", 0, 0, 0], ["Br", "4b", 0.5, 0.5, 0.5]], "relaxed_in": "HSE06", "starting_structure": "a measured one from the Crystallography Open Database"}, "values": {"lowest_optical_vibration_at_Γ_in_cm⁻¹": 80, "highest_vibration_at_Γ_without_the_longitudinal_shift_in_cm⁻¹": 80}, "notes_on_the_results": {"notes": ["Optical vibrations at Γ in cm⁻¹: 80 (×3). Its kinetic energy is 52% Br and 48% Rb. In a polar crystal these are the transverse frequencies.", "Each element's frequency in cm⁻¹, if one of its atoms moved in every primitive cell, all in step, with the other atoms held, as a root mean square over sites and directions: Rb 55 and Br 57. The root mean square of all the frequencies at Γ, with the three acoustic ones as zero, is 56 cm⁻¹."]}, "run_times": {"this_calculation": ["Our DFT code, HSE06 DFPT Γ-point phonons with their ground state (2 atoms, 5×5×5 k-mesh): 61 s on 16 vCPUs (Intel Xeon)."]}}